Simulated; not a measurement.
{"formula": "Sc5Co2Ir", "space_group": "I4/mcm", "property": "magnetic moments under pressure", "method": {"name": "r²SCAN, from cells of slightly less and more volume with the shape and atoms relaxed, at 0 K", "program": "dft", "known_error": "In our tests of r²SCAN on three strongly magnetic metals, the net moment's fall with pressure was within 12% of the measured one in two of them, but three times too small in YFe₂, and in 29 crystals whose d ln m/d ln V was 1 or more, another meta-GGA found no magnetic order in half, and typically differed by a factor of two in the rest."}, "notes": ["The values leave out spin–orbit coupling.", "The remaining notes are on the crystal's structure and ground state.", "r²SCAN puts the magnetic metals Cr, Fe and Co too low in energy beside many of their compounds, so one that has been made can seem unstable, most of all where that element is among its competing phases.", "r²SCAN can give a metal moments that are too large, or that the real one lacks, and can choose the wrong order."], "values": {"log_moment_slope_with_log_volume": 4.85, "hydrostatic_bulk_modulus_GPa": 97.0}, "structure": {"cell": {"a": 6.577, "c": 13.615}, "sites": [["Sc", "4c", 0, 0, 0], ["Sc", "16l", 0.1785, 0.6785, 0.144], ["Co", "8h", 0.3846, 0.8846, 0], ["Ir", "4a", 0, 0, 0.25]], "relaxed_in": "r²SCAN", "starting_structure": "a calculated one from the Alexandria database"}, "ground_state": {"method": "r²SCAN", "program": "dft", "energy_above_hull_meV_per_atom": 66, "magnetic_order": "antiferromagnetic"}, "notes_on_the_results": {"notes": ["With 2% less and more volume (steps of 0.02 in ln V), and the shape and atoms relaxed, in the same magnetic order, the pressure changes by +2.01 and −1.87 GPa, which is a bulk modulus of 97.0 GPa. Each 1% of volume changes a by 0.27% and c by 0.45%.", "The integral of the spin density's size, which is 0.41 μB per atom, changes by −10.19% when squeezed and by +9.22% when stretched, so d ln m/d ln V is 4.85."]}, "run_times": {"this_property": ["r²SCAN relaxation in a fixed cell, 5 runs (32 atoms, 192 k-points, spin-polarised): from 2.0 min (4 steps) to 2.5 min (1 step) on 16 vCPUs, summing to 11 min."]}}